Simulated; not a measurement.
{"formula": "Cu2CoCl4", "space_group": "I-42m", "property": "orbital make-up of the electronic states", "method": {"name": "r²SCAN+U (U = 2.3 eV on Co), with Löwdin's projections of the states", "program": "our DFT code", "known_error": "In our tests on eleven compounds of Cr to Ni, VASP's U, which acts on other orbitals than our DFT code's, gave the d states 1 to 9 points more of the valence edge, in one made the lowest empty state another band's, and moved the d states' centre up by up to 0.4 eV and the anion's p down by up to 0.6 in the five where those were compared, while another choice of orbitals often changes a share by 10 to 60% of itself."}, "notes": ["Our DFT code projects the states on free atoms' orbitals, made orthogonal by Löwdin's method, and our own script averages over energy, so counts and shares are approximate.", "A shell's centre is the mean energy of the middle 80% of its filled states, over all its element's atoms, and its marks are the means around their 10% and 90% points. Its count includes its share of the bonds, so a formally empty shell has one too.", "Energies are from the valence-band top, and states are counted down to −12 eV, or −17 for Cl 3p. A shell may have gaps between its marks, so its centre is a mean and needn't be a level. Weight in a distant band can pull a mark far out, and the centre too.", "The U lowers the filled states of the shell that it acts on and raises the empty ones, so these figures depend on its size.", "The shares of the highest filled and the lowest empty state are means over any states that are degenerate with them. Those within 0.3 eV can differ, since a flatter band nearby can outweigh that state.", "The rest of the states lies in shells that aren't named, such as most elements' outer s, or in no orbital, as between the atoms. Most metals' empty p shells aren't projected on, so their neighbours' counts and shares take in part of that weight.", "The remaining notes are on the crystal's structure and ground state.", "r²SCAN binds monovalent Cu in halides too weakly against divalent Cu and the metal, by 0.3 to 0.5 eV for each Cu atom in our tests against measurement. So it makes the real CuCl, CuBr and CuI unstable, and halides with less Cu too stable.", "In our tests on five chlorides and bromides, the gap in r²SCAN with a U was up to 1.5 eV too narrow.", "r²SCAN+U can choose the wrong magnetic order, or give one to a crystal that really has none."], "caution": "The crystal's structure or ground state is in some doubt; see the notes after the results.", "structure": {"cell": {"a": 5.371, "c": 10.448}, "sites": [["Cu", "4d", 0, 0.5, 0.25], ["Co", "2a", 0, 0, 0], ["Cl", "8i", 0.2484, 0.2484, 0.1239]], "relaxed_in": "r²SCAN+U (U = 2.3 eV on Co)", "starting_structure": "a calculated one, made by putting other elements into a structure from the Materials Project or the Crystallography Open Database and relaxing it with the learned potential PET-OMat"}, "values": {"filled_shells": {"Cu 3d": {"electrons_per_atom": 9.8, "centre_eV": -0.75, "lower_mark_eV": -2.6, "upper_mark_eV": -0.2}, "Co 3d": {"electrons_per_atom": 7.3, "centre_eV": -4.59, "lower_mark_eV": -6.6, "upper_mark_eV": -2.6}, "Cl 3p": {"electrons_per_atom": 5.6, "centre_eV": -4.61, "lower_mark_eV": -6.1, "upper_mark_eV": -2.1}}, "shares_within_0.3_eV_of_the_valence_band_top_percent": {"Cu 3d": 79, "Cl 3p": 18, "Co 3d": 2, "the rest": 2}, "shares_within_0.3_eV_of_the_conduction_band_bottom_percent": {"Co 3d": 83, "Cl 3p": 9, "Cu 3d": 3, "the rest": 5}, "shares_of_the_highest_filled_state_percent": {"Cu 3d": 74, "Cl 3p": 21, "Co 3d": 5, "the rest": 1}, "shares_of_the_lowest_empty_state_percent": {"Co 3d": 83, "Cl 3p": 8, "Cu 3d": 2, "the rest": 7}}, "ground_state": {"method": "r²SCAN+U", "program": "our DFT code", "energy_above_hull_meV_per_atom": 33, "magnetic_order": "antiferromagnetic"}, "notes_on_the_results": {"notes": ["The remaining notes are on the crystal's structure and ground state.", "The electrons with a U may settle in several states, and this is the lowest that a search found in this cell."]}, "run_times": {"this_property": ["Our DFT code, r²SCAN+U single point with density of states (14 atoms, 6×6×6 k-mesh, 12×12×12 k-mesh for the density of states, spin-polarised): 12 min on 16 vCPUs (Intel Xeon)."]}}